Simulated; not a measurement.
{"formula": "NbFeSb", "space_group": "F-43m", "property": "Seebeck coefficient against doping and temperature", "of": {"carriers": "holes"}, "method": {"name": "Boltzmann equation at a constant relaxation time, on HSE06's bands with spin–orbit coupling, as our own script fitted them to its levels and r²SCAN's", "program": "The DFT code and BoltzTraP2 26.3.1", "known_error": "In our tests on 16 doped crystals with gaps under 1 eV in r²SCAN, it missed 66 measured coefficients by 20 μV/K in the median, and nine in ten by under 70."}, "notes": ["BoltzTraP2 interpolated the bands from 160 k-points that symmetry leaves distinct, and misses further points near the edges by about 2 meV.", "In an intermetallic compound of a transition metal, HSE06 can make the gap far too wide.", "Each mass is that of one parabolic band with as many holes and the same conductivity or Seebeck coefficient.", "While one sign of carrier conducts, the coefficient depends on how the relaxation time changes with energy, and not on its length. The second set of values has scattering in proportion to the density of states, which in doped crystals missed measurements by more, nearly always falling short, and sometimes had the wrong sign.", "Doping only moves the Fermi level in the static crystal's bands, which is crude at 10²¹ per cm³. Phonon drag and polarons are left out, and whether the crystal can be so doped or so heated isn't calculated."], "caution": "Some of these results are doubtful; see the notes after them.", "values": {"net_doping_per_cm3": [1e+18, 1e+19, 1e+20, 1e+21], "seebeck_coefficient_microvolt_per_K": {"300 K": [657, 460, 266, 101], "600 K": [750, 552, 355, 170], "900 K": [768, 607, 410, 220]}, "seebeck_coefficient_with_scattering_by_density_of_states_microvolt_per_K": {"300 K": [588, 392, 208, 68], "600 K": [692, 494, 298, 122], "900 K": [460, 543, 349, 161]}, "conductivity_over_relaxation_time_1e18_per_ohm_m_s": {"300 K": [0.03, 0.3, 3.0, 30], "600 K": [0.03, 0.3, 3.0, 29], "900 K": [0.029, 0.28, 2.8, 27]}, "undoped_seebeck_coefficient_microvolt_per_K": {"900 K": -268}, "undoped_seebeck_coefficient_with_scattering_by_density_of_states_microvolt_per_K": {"900 K": -676}, "undoped_conductivity_over_relaxation_time_1e18_per_ohm_m_s": {"900 K": 0.0088}, "undoped_carriers_of_each_sign_per_cm3": {"900 K": 9.4e+16}, "fermi_level_below_the_valence_band_top_eV": {"300 K": [-0.13, -0.07, 0.0, 0.1], "600 K": [-0.31, -0.19, -0.07, 0.08], "900 K": [-0.52, -0.35, -0.17, 0.04]}, "conductivity_mass_in_electron_masses": {"300 K": [0.93, 0.93, 0.93, 0.94], "600 K": [0.95, 0.95, 0.95, 0.97], "900 K": [1.0, 1.0, 1.0, 1.0]}, "seebeck_mass_in_electron_masses": {"300 K": [3.6, 3.6, 3.6, 3.6], "600 K": [3.7, 3.7, 3.7, 3.7], "900 K": [3.7, 3.7, 3.7, 3.8]}, "highest_power_factor_over_relaxation_time_1e10_W_per_m_K2_s": {"300 K": 32, "600 K": 84, "900 K": 130}, "doping_at_that_power_factor_per_cm3": {"300 K": 6e+20, "600 K": 1e+21, "900 K": 1e+21}, "seebeck_coefficient_at_that_power_factor_microvolt_per_K": {"300 K": 134, "600 K": 170, "900 K": 220}, "gap_of_these_bands_eV": 1.25}, "structure": {"cell": {"a": 5.925}, "sites": [["Nb", "4a", 0, 0, 0], ["Fe", "4c", 0.25, 0.25, 0.25], ["Sb", "4b", 0.5, 0.5, 0.5]], "relaxed_in": "r²SCAN", "starting_structure": "a calculated one from the Materials Project"}, "ground_state": {"method": "r²SCAN", "program": "dft", "energy_above_hull_meV_per_atom": 0, "magnetic_order": "none"}, "notes_on_the_results": {"notes": ["The bands are r²SCAN's, corrected by a fit to HSE06's own levels at 78 k-points. Near the edges the fit misses a point that is left out of it by about 7 meV, on average.", "The bands have a gap of 1.25 eV, against a gap of 0.74 eV in r²SCAN with spin–orbit coupling.", "Within 0.3 eV of their top, the valence bands have maxima at L (4 valleys) and at L (4 valleys, 0.02 eV lower). Valleys with a barrier of under 15 meV between them count as one.", "The undoped crystal's own electrons and holes change the coefficient by 10 μV/K or more up to 10¹⁸ per cm³ at 900 K, and the second set's often at heavier doping and lower temperature too. Those values hang on the gap, and on giving electrons and holes the same relaxation time.", "The undoped values hang on the gap, and the coefficient above all on the assumption that electrons and holes have the same relaxation time. At 900 K they hold only for a perfect crystal, since a real one's defects can outnumber so few carriers. At 300 and 600 K the gap is too wide for the sums to give them.", "The highest power factor is sought among the dopings of 10¹⁷ to 10²¹ per cm³ that give the coefficient the carriers' own sign, and leave the Fermi level within 0.5 eV of the gap. At 600 and 900 K it is still rising at one of those limits.", "The remaining notes are on the crystal's structure and ground state.", "Without spin–orbit coupling, a narrow gap in r²SCAN of a compound of Sb, Te, Hg or Tl can be too wide as well as too narrow."]}, "run_times": {"this_property": ["r²SCAN+SOC single point with band energies, 6 runs (3 atoms, 7×7×7 k-mesh): from 7 s (bands at 10 k-points) to 15 s (bands at 47 k-points) on 4 vCPUs (AMD EPYC), summing to 61 s.", "Gaussian-process model of a hybrid's correction to the bands, 4 runs: 1 to 2 s each on 4 vCPUs (AMD EPYC), summing to 5 s.", "HSE06+SOC single point with band energies, 3 runs (3 atoms, 5×5×5 k-mesh, light settings): from 39 s (bands at 20 k-points) to 49 s (bands at 28 k-points) on 16 vCPUs (Intel Xeon), summing to 2.2 min.", "BoltzTraP2, band interpolation and Boltzmann transport (3 atoms, 12 bands, 160 irreducible k-points): 12 s on 4 vCPUs (AMD EPYC).", "BoltzTraP2, band interpolation and search for valleys (3 atoms, 12 bands, 160 irreducible k-points): 5 s on 4 vCPUs (AMD EPYC).", "Together these used 41 vCPU-minutes."]}}